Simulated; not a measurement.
{"formula": "MgPdPt2O6", "space_group": "Cmmm", "property": "point defect", "of": {"defect": "Er on Pd's site"}, "method": {"name": "HSE06 supercell at one k-point, with the atoms held where r²SCAN left them after a search in PBEsol, and corrected for its size, with the 4f electrons of Er held in the core, as many as Er³⁺ has", "program": "VASP 6.6.1, with our DFT code for the band gap and the permittivities, and pydefect 0.10.1 for the correction", "known_error": "This sort of defect wasn't checked systematically, but donors' levels deeper than 0.1 eV were 0.3 eV from measured ones on average, and anion vacancies' 0.5 eV; any level at which the 4f shell of Er gains or loses an electron is missing, and so is any charge that needs one."}, "notes": ["Charges from +1 to −1 were calculated, in a supercell of 80 atoms whose images lie 9.5 Å apart. There, at one mean-value k-point, away from Γ, VASP relaxed seven defect structures with PBEsol, and then, with r²SCAN, the best at each charge that the defect held. A relaxation stops, often at its first step in the second functional, once it is predicted to gain under 4 meV more in the first or 8 meV in the second, and that gain is counted. One that runs out of steps may have up to 50 meV left. The size correction (after Kumagai and Oba) uses a static permittivity of 11.5 to 13.6 by axis.", "Only the nearest neighbours are listed, so longer bonds may be left out."], "caution": "Some of these results are doubtful; see the notes after them.", "values": {"host_band_gap_eV": 2.17, "stable_charges": [1, 0], "further_charges_may_be_stable": true, "transition_levels": [{"charges": "+1/0", "above_valence_band_eV": 1.76, "below_conduction_band_eV": 0.4}]}, "structure": {"cell": {"a": 7.079, "b": 9.92, "c": 3.17}, "sites": [["Mg", "2a", 0, 0, 0], ["Pd", "2b", 0.5, 0, 0], ["Pt", "4f", 0.25, 0.25, 0.5], ["O", "4j", 0, 0.1482, 0.5], ["O", "8p", 0.2125, 0.3723, 0]], "relaxed_in": "r²SCAN", "starting_structure": "a calculated one from the Open Quantum Materials Database"}, "ground_state": {"method": "r²SCAN", "program": "our DFT code", "energy_above_hull_meV_per_atom": 0, "magnetic_order": "none"}, "notes_on_the_results": {"notes": ["VASP then ran HSE06 on two of the defect's structures and on the perfect cell, with the atoms held. Those are the states that were stable in r²SCAN or might become so, and the hybrid hasn't tested any other charge. The valence-band top is the perfect cell's highest level, moved by r²SCAN's step from its k-point to the true top, and the gap of 2.2 eV is HSE06's by our DFT code. These values leave out spin–orbit coupling, which hardly changes the ground state's gap.", "As the Fermi level rises through the gap, the defect's charge goes from +1 to 0. (+1/0) lies 1.76 eV above the valence-band top and 0.40 eV below the conduction-band bottom. No negative state was found to be stable in the gap (but no starting structure put a second electron into the first one's distortion).", "Counting from the valence-band top, the study from r²SCAN's energies, in the same gap, has (+1/0) at 1.82 eV. That study's energy at a charge of 0 isn't plain r²SCAN's, whose self-interaction tends to spread a carrier. The trapped electron's energy is taken from its orbital, as calculated in the same structure without that carrier. Not all of that study's levels are settled.", "At a charge of +1, it has 4 O at 2.11 Å, where Pd had 4 O at 1.97 Å, and lies 0.6 Å off the site. At a charge of 0, with one unpaired electron and 56% of the atoms' spin on one Pt, it has 4 O at 2.08 to 2.12 Å, where Pd had 4 O at 1.97 Å, and lies 0.7 Å off the site.", "At a charge of 0, HSE06 leaves a force of 0.7 eV/Å, net of any in the perfect cell, on an atom, so that state might gain up to some tenths of an eV by relaxing. With self-interaction taken out, the study in r²SCAN traps an electron 0.35 eV from the conduction-band bottom, at a charge of 0. Methods can differ by half an eV or more on such a carrier, even on one structure.", "The 4f electrons of Er are held in the core, so any band edge, level or trapping that they would bring is left out. At a charge of −1 the extra electrons spread widely from each of the search's usual starting structures that settled in PBEsol, whose conduction band lies too low. So two distorted starting structures were relaxed again at a k-point where that band lies 0.08 eV higher. None gave a settled structure with those electrons localised in the gap. A DX centre isn't ruled out.", "The remaining notes are on the crystal's structure and ground state.", "In our tests on compounds of Rh, Ir, Pd, Pt or Au with oxygen or a halogen, so narrow a gap in r²SCAN was typically 45 to 65% narrower than HSE06's, which may itself be too wide."]}, "run_times": {"this_property": ["Our DFT code, r²SCAN single point (10 atoms, 105 k-points): 7 s on 4 vCPUs (AMD EPYC).", "Our DFT code, HSE06 single point with band energies (10 atoms, 150 k-points, bands at 5 k-points): 94 s on 16 vCPUs (AMD EPYC).", "Our DFT code, r²SCAN single point with band energies (10 atoms, 150 k-points, bands at 4 k-points): 8 s on 4 vCPUs (AMD EPYC).", "Our DFT code, r²SCAN DFPT Γ-point phonons, permittivity and Born charges with their ground state (10 atoms, 240 k-points, further k-points of its own for the field's response): 43 s on 16 vCPUs (AMD EPYC).", "pydefect, finite-size charge corrections, 11 runs: 2 to 3 s each on 4 vCPUs, summing to 25 s.", "Its runs, timed or not, include those on the perfect crystal, and the semilocal search for the defect's structures."]}}